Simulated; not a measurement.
{"formula": "RhPt4", "space_group": "I4/m", "property": "surface energy and work function", "of": {"face": "(1 1 0)", "termination": "half a plane of Rh, with Pt at 0.87 Å beneath it as cut"}, "method": {"name": "r²SCAN on a slab", "program": "dft", "known_error": "In our r²SCAN tests on four faces of Fe and Ni, work functions were 0.25 to 1.0 eV too low, and Fe's mean surface energy matched measurement; other magnets' are untested."}, "notes": ["The slab was started in the crystal's magnetic order, and no other was tried at the face.", "The surface stress is rough: in our test on one face of a metal, it went from 0.8 to 1.9 N/m with the mesh and the thickness.", "The moments are sizes, for each element's outermost atoms, however deep those lie. Each is within a sphere whose radius is about 0.4 of its atom's shortest bond, so a change in that bond at the face changes the value by that alone.", "The cut leaves half of one plane on each side, and a face that ends in a whole plane can have very different values.", "The slab is bare and stoichiometric. A learned potential (PET-OMat) chose its cut and starting positions, from which r²SCAN relaxed it. A reconstruction may have been missed, and no other thickness was tried.", "The values leave out spin–orbit coupling.", "The remaining notes are on the crystal's structure and ground state.", "The magnetic orders were compared without spin–orbit coupling, which is strong on Rh, and can change which is lowest.", "r²SCAN can give a metal moments that are too large, or that the real one lacks, and can choose the wrong order."], "values": {"surface_energy_J_per_m2": 2.23, "work_function_eV": 5.02, "tensile_surface_stress_averaged_over_directions_N_per_m": 2.8, "outer_atoms_move_out_from_slab_middle_A": {"Rh": -0.27}, "moment_within_spheres_of_topmost_atoms_μB": {"Rh": 0.91, "Pt": 0.22}, "their_moment_within_spheres_in_the_crystal_μB": {"Rh": 1.01, "Pt": 0.37}}, "structure": {"cell": {"a": 6.2, "c": 3.917}, "sites": [["Rh", "2a", 0, 0, 0], ["Pt", "8h", 0.2011, 0.3985, 0]], "relaxed_in": "r²SCAN", "starting_structure": "a calculated one from the Alexandria database", "slab": {"atoms": 30, "thickness_A": 13.2, "surface_cell": {"a": 4.8, "b": 7.33, "gamma": 77.3}}}, "ground_state": {"method": "r²SCAN", "program": "dft", "energy_above_hull_meV_per_atom": 0, "magnetic_order": "ferromagnetic"}, "notes_on_the_results": {"notes": ["The cut breaks 34.9 Rh–Pt (2.77 Å) and 23.3 Pt–Pt (2.76 to 2.77 Å) bonds per nm², for the two new faces together.", "Another cut of this face gives 2.25 J/m², as the mean of its two sides."]}, "run_times": {"this_property": ["The learned potential PET-OMat, first guess at the structure, which DFT may not use (5 atoms): 8 s on 4 vCPUs (Intel Xeon).", "The learned potential PET-OMat, screening and relaxations of candidate slabs, 3 runs (at most 96 atoms): from 26 s (1 face) to 1.7 min (15 faces) on 16 vCPUs, summing to 2.5 min.", "r²SCAN relaxation in a fixed cell, 6 runs (spin-polarised, cell with vacuum): from 75 s (15 atoms, 100 k-points, 5 steps) to 3.9 min (40 atoms, 32 k-points, 4 steps) on 16 vCPUs (Intel Xeon), summing to 15 min.", "r²SCAN single point, 10 runs (spin-polarised): from 36 s (5 atoms, 2,784 k-points) to 2.8 min (40 atoms, 72 k-points, cell with vacuum) on 16 vCPUs, summing to 17 min.", "Together these used 9.3 vCPU-hours.", "These runs were for 5 cuts of its faces together."]}}